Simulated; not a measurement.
{"formula": "U2Pt2In", "space_group": "P4/mbm", "property": "electric field gradients and quadrupole couplings", "method": {"name": "r²SCAN", "program": "dft", "known_error": "These runs use the DFT code's usual PAW data, as the ground state did."}, "notes": ["The gradients are for atoms at rest. Vzz is the tensor's principal value of largest size. A coupling is the size of eQVzz/h, for the isotope's tabulated quadrupole moment Q (Stone, IAEA, INDC(NDS)-0833, 2021).", "Spin–orbit coupling is left out, which can move the gradients at and beside U, Pt and In. In our tests it moved some heavy elements' by next to nothing, and Bi's in Bi₂Se₃ by over half.", "We haven't compared a gradient at Pt with measurement, so the known error doesn't cover it.", "The gradients are those of the magnetic state, whose order, uneven filling of the orbitals or slight distortion can give a site a gradient or an asymmetry that the structure's symmetry forbids. Where it makes a site's atoms differ, the largest is given. An NQR line leaves out the hyperfine field of that order, which would split it.", "The remaining notes are on the crystal's structure and ground state.", "A partly filled 5f shell has several states in r²SCAN, and a calculation can end in one that is up to 0.1 eV per atom above the lowest, with another gap and another ranking of the magnetic orders. In our tests, r²SCAN's volumes for metals with moments on uranium ran from 4% too small to 7% too large.", "DFT can miss strong correlation in the 5f bands of uranium, so the real states at the Fermi level may be quite different.", "r²SCAN can give a metal moments that are too large, or that the real one lacks, and can choose the wrong order."], "caution": "Some of these results are doubtful; see the notes after them.", "values": {"sites": {"U": {"Vzz_1e21_V_per_m2": null}, "Pt": {"Vzz_1e21_V_per_m2": 28.1, "asymmetry": 0.42, "Vzz_axis": "along c"}, "In": {"Vzz_1e21_V_per_m2": 3.01, "asymmetry": 0.68, "isotope": "115In", "quadrupole_coupling_size_MHz": 56.3, "highest_NQR_line_MHz": 9.01}}}, "structure": {"cell": {"a": 7.787, "c": 3.73}, "sites": [["U", "4g", 0.172, 0.672, 0], ["Pt", "4h", 0.3688, 0.8688, 0.5], ["In", "2b", 0, 0, 0.5]], "relaxed_in": "r²SCAN", "starting_structure": "a calculated one from the Materials Project"}, "ground_state": {"method": "r²SCAN", "program": "dft", "energy_above_hull_meV_per_atom": 0, "magnetic_order": "antiferromagnetic", "kind_of_order_is_decided_in_this_method": false}, "notes_on_the_results": {"notes": ["In 10²¹ V/m², Vzz comes out as +5.03 (asymmetry 0.83) at U. That isn't given as a value, since the f shell may be partly filled, and this calculation can't be relied on for which of its orbitals are filled.", "By Löwdin's projections in the DFT code, Pt's d orbitals hold 8.82 electrons, and dxy + dx²−y² − (dxz + dyz)/2 − dz² is 0.00, with z along the axis of Vzz. These counts move charge from anions to cations, so they compare only between sites with like neighbours, and to about 0.03 electron. A positive imbalance makes Vzz more positive, but uneven p orbitals, which aren't counted, often outweigh it.", "The gradient at Pt is what is left of large parts that cancel.", "At In, a coarser mesh of k-points may change the gradient by up to a quarter, or by 0.04 × 10²¹ V/m² where it is small.", "Where the asymmetry is near 1, Vzz's sign and axis say little.", "The remaining notes are on the crystal's structure and ground state.", "The crystal's relaxation began in space group P4_2/mnm with 20 atoms in the primitive cell, and ended within 0.03 Å of the higher symmetry of space group P4/mbm.", "The ground state's moments on uranium are the spins alone, without the orbital moments that spin–orbit coupling brings. The real moments on uranium, and their order, may be quite different, and in many such metals they vanish.", "The magnetic order is undecided, since the lowest states are too close to rank with confidence.", "In its magnetic order, a distortion shifts atoms by up to 0.01 Å, which is averaged out in the structure that is given."]}, "run_times": {"this_property": ["r²SCAN single point with electric field gradients (20 atoms, 384 k-points, spin-polarised): 20 min on 16 vCPUs (Intel Xeon).", "r²SCAN single point with electric field gradients on a coarser k-mesh as a check (20 atoms, 200 k-points, spin-polarised): 6.5 min on 16 vCPUs (Intel Xeon).", "r²SCAN single point (20 atoms, 200 k-points, spin-polarised): 7.1 min on 16 vCPUs (AMD EPYC).", "Together these used 8.8 vCPU-hours."]}}